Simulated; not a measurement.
{"formula": "Ca8In2Si", "space_group": "Immm", "property": "orbital make-up of the electronic states", "method": {"name": "r²SCAN, with Löwdin's projections of the states", "program": "our DFT code", "known_error": "In our tests on 61 crystals, our DFT code and VASP agreed within 0.05 eV on a centre and 1 point on a share nine times in ten, but another choice of orbitals often changes a share by 10 to 60% of itself, and typically moves a centre by 0.1 eV, or by 0.3 for an early metal's d and 0.7 for a metal's p."}, "notes": ["Our DFT code projects the states on free atoms' orbitals, made orthogonal by Löwdin's method, and our own script averages over energy, so counts and shares are approximate.", "A shell's centre is the mean energy of the middle 80% of its filled states, over all its element's atoms, and its marks are the means around their 10% and 90% points. Its count includes its share of the bonds, so a formally empty shell has one too.", "Energies are from the Fermi level, and states are counted down to −17 eV. A shell may have gaps between its marks, so its centre is a mean and needn't be a level. Weight in a distant band can pull a mark far out, and the centre too.", "Densities of states are of both spins, and are converged to about 5%, except beside narrow peaks and in dips. Those at the Fermi level are averaged over about 0.1 eV, so beside a steep edge they take in its tail.", "The rest of the states lies in shells that aren't named, such as most elements' outer s, or in no orbital, as between the atoms. Most metals' empty p shells aren't projected on, so their neighbours' counts and shares take in part of that weight.", "The empty d shell of Ca is projected on for the shares, and not for the counts.", "The d shell of Ca is wide enough to take in part of the neighbours' states, so its weight at the Fermi level can be too high.", "These states are calculated without spin–orbit coupling, which would split In 5p."], "caution": "The crystal's structure or ground state is in some doubt; see the notes after the results.", "structure": {"cell": {"a": 5.491, "b": 7.391, "c": 17.096}, "sites": [["Ca", "4g", 0, 0.2481, 0], ["Ca", "4i", 0, 0, 0.1981], ["Ca", "8l", 0, 0.2383, 0.3675], ["In", "4j", 0.5, 0, 0.3193], ["Si", "2b", 0, 0.5, 0.5]], "relaxed_in": "r²SCAN", "starting_structure": "a calculated one from the Alexandria database"}, "values": {"filled_shells": {"In 5s": {"electrons_per_atom": 1.6, "centre_eV": -5.32, "lower_mark_eV": -5.9, "upper_mark_eV": -3.3}, "In 5p": {"electrons_per_atom": 4.0, "centre_eV": -1.24, "lower_mark_eV": -2.6, "upper_mark_eV": -0.6}, "Si 3p": {"electrons_per_atom": 4.3, "centre_eV": -2.0, "lower_mark_eV": -2.9, "upper_mark_eV": -1.0}}, "states_at_the_fermi_level_per_eV_per_atom": 0.31, "mean_states_per_eV_per_atom_in_ranges_from_the_fermi_level": {"−1.5 to 0 eV": 0.63, "−0.3 to 0 eV": 0.32, "0 to 0.3 eV": 0.4, "0 to 1.5 eV": 0.87}, "shares_at_the_fermi_level_percent": {"Ca 3d": 68, "In 5p": 5, "Si 3p": 2, "the rest": 24}, "states_at_the_fermi_level_per_eV_per_atom_of_its_element": {"Ca 3d": 0.29, "In 5s": 0.005, "In 5p": 0.093, "Si 3p": 0.079}}, "ground_state": {"method": "r²SCAN", "program": "our DFT code", "energy_above_hull_meV_per_atom": 78, "magnetic_order": "ferromagnetic", "kind_of_order_is_decided_in_this_method": false}, "notes_on_the_results": {"notes": ["Within 1.5 eV of the Fermi level the density of states, per eV and atom and averaged over about 0.1 eV, is highest (1.23) at +1.20 eV. Within 1.5 eV of the Fermi level it is lowest (0.31) at −0.20 eV.", "The remaining notes are on the crystal's structure and ground state.", "The magnetic order is undecided, since a rougher run with opposed spins, which are slight within the atomic spheres, ended near or below parallel spins and wasn't followed up. DFT often gives a metal weak moments that the real one lacks, so this one's may not be real."]}, "run_times": {"this_property": ["Our DFT code, r²SCAN single point with density of states, 8 runs (11 atoms, 13×13×13 k-mesh for the density of states, spin-polarised): from 1.8 min (7×7×7 k-mesh) to 6.3 min (10×10×10 k-mesh) on 16 vCPUs, summing to 29 min.", "Of these, the runs added for the analysis of the shells (methods run: r²SCAN) used 3.9 vCPU-hours.", "Of these, the runs added for the analysis of the Fermi level (methods run: r²SCAN) used 3.8 vCPU-hours.", "A calculation may also rest on runs that weren't added for it."]}}